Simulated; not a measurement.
{"formula": "Y6ZnSi2S14", "space_group": "P3", "property": "elastic stiffness", "method": {"name": "r²SCAN, from the stresses under strains of about 1% with the atoms relaxed, at 0 K", "program": "dft", "known_error": "In our tests of r²SCAN on semiconductors and insulators without moments, the bulk modulus was typically 6% from the measured one (167 crystals), and the shear modulus 4%, mostly too high (57)."}, "notes": ["The constants are the independent ones, in Voigt's notation, with x along a and y in the plane of a and b.", "The first three moduli are a polycrystal's, as Hill's means of Reuss's and Voigt's bounds, and they give the sound speeds and the Debye temperature. The hydrostatic bulk modulus is a single crystal's, in the limit of zero pressure. The minimum conductivity is Cahill's estimate of what vibrations alone would carry in the same solid fully disordered, at high temperature, and isn't the crystal's.", "An elastically stable crystal can still have unstable vibrations.", "The remaining notes are on the crystal's structure and ground state.", "The gap in r²SCAN is typically 20 to 30% too narrow, by our tests."], "structure": {"cell": {"a": 9.836, "c": 5.692}, "sites": [["Y", "3d", 0.1312, 0.3576, 0], ["Y", "3d", 0.3572, 0.2266, 0.5037], ["Zn", "1a", 0, 0, 0.2734], ["Si", "1b", "1/3", "2/3", 0.4114], ["Si", "1c", "2/3", "1/3", 0.9192], ["S", "1b", "1/3", "2/3", 0.7804], ["S", "1c", "2/3", "1/3", 0.2875], ["S", "3d", 0.092, 0.2501, 0.5287], ["S", "3d", 0.1059, 0.5828, 0.2637], ["S", "3d", 0.2481, 0.1545, 0.0473], ["S", "3d", 0.5231, 0.1061, 0.7703]], "relaxed_in": "r²SCAN", "starting_structure": "a calculated one from the Materials Project"}, "values": {"bulk_modulus_GPa": 71.0, "shear_modulus_GPa": 33.5, "young_modulus_GPa": 86.8, "poisson_ratio": 0.3, "elastically_stable": true, "elastic_constants_GPa": {"C11": 123, "C12": 45.3, "C13": 58.2, "C33": 79.4, "C44": 44.1, "C14": 2.9, "C15": -1.5}, "density_g_per_cm3": 3.84, "hydrostatic_bulk_modulus_GPa": 69.9, "bulk_modulus_bounds_GPa": [69.9, 72.1], "shear_modulus_bounds_GPa": [30.6, 36.3], "universal_anisotropy_index": 0.96, "bulk_over_shear_modulus": 2.12, "young_moduli_along_x_y_z_GPa": [80.1, 80.1, 39.2], "linear_compressibilities_along_x_y_z_per_TPa": [3.21, 3.21, 7.88], "longitudinal_sound_speed_km_per_s": 5.49, "transverse_sound_speed_km_per_s": 2.95, "mean_sound_speed_km_per_s": 3.3, "debye_temperature_K": 357, "minimum_lattice_thermal_conductivity_W_per_m_K": 0.84}, "measured": ["Measured on ZnY6Si2S14 (hexagonal, P63): density 3.902 g/cm³ (single crystal, calculated from X-ray cell)."], "ground_state": {"method": "r²SCAN", "program": "dft", "energy_above_hull_meV_per_atom": 8, "magnetic_order": "none"}, "run_times": {"this_property": ["r²SCAN relaxation in a fixed cell for the elastic constants, 5 runs (23 atoms, 36 k-points): from 22 s to 36 s (both of those: 5 steps) on 16 vCPUs (AMD EPYC), summing to 2.5 min."]}}